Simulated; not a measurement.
{"formula": "KAsO3", "space_group": "P2_12_12_1", "property": "elastic stiffness", "method": {"name": "r²SCAN, from the stresses under strains of about 1% with the atoms relaxed, at 0 K", "program": "dft", "known_error": "In our tests of r²SCAN on semiconductors and insulators without moments, the bulk modulus was typically 6% from the measured one (167 crystals), and the shear modulus 4%, mostly too high (57)."}, "notes": ["The constants are the independent ones, in Voigt's notation, with x along a and y in the plane of a and b.", "The first three moduli are a polycrystal's, as Hill's means of Reuss's and Voigt's bounds, and they give the sound speeds and the Debye temperature. The hydrostatic bulk modulus is a single crystal's, in the limit of zero pressure. The minimum conductivity is Cahill's estimate of what vibrations alone would carry in the same solid fully disordered, at high temperature, and isn't the crystal's.", "An elastically stable crystal can still have unstable vibrations.", "The remaining notes are on the crystal's structure and ground state.", "A real form can lie above another if it is made at high pressure or temperature. DFT can also misrank two forms, as r²SCAN puts rutile above anatase, and hcp Co above bcc.", "The gap in r²SCAN is typically 20 to 30% too narrow, by our tests."], "structure": {"cell": {"a": 4.601, "b": 5.917, "c": 12.908}, "sites": [["K", "4a", 0.2109, 0.1836, 0.141], ["As", "4a", 0.1623, 0.809, 0.922], ["O", "4a", 0.2117, 0.2794, 0.5459], ["O", "4a", 0.2218, 0.0802, 0.9081], ["O", "4a", 0.2314, 0.6216, 0.832]], "relaxed_in": "r²SCAN", "starting_structure": "a calculated one from the Materials Project"}, "values": {"bulk_modulus_GPa": 23.1, "shear_modulus_GPa": 12.5, "young_modulus_GPa": 31.9, "poisson_ratio": 0.27, "elastically_stable": true, "elastic_constants_GPa": {"C11": 62.3, "C12": 17.1, "C13": 12.1, "C22": 41.0, "C23": 10.2, "C33": 34.3, "C44": 6.2, "C55": 10.3, "C66": 19.5}, "density_g_per_cm3": 3.06, "hydrostatic_bulk_modulus_GPa": 22.2, "bulk_modulus_bounds_GPa": [22.2, 24.0], "shear_modulus_bounds_GPa": [11.4, 13.7], "universal_anisotropy_index": 1.1, "bulk_over_shear_modulus": 1.84, "young_moduli_along_x_y_z_GPa": [53.2, 34.8, 30.6], "linear_compressibilities_along_x_y_z_per_TPa": [7.47, 15.9, 21.8], "longitudinal_sound_speed_km_per_s": 3.61, "transverse_sound_speed_km_per_s": 2.02, "mean_sound_speed_km_per_s": 2.25, "debye_temperature_K": 258, "minimum_lattice_thermal_conductivity_W_per_m_K": 0.63}, "ground_state": {"method": "r²SCAN", "program": "dft", "energy_above_hull_meV_per_atom": 10, "magnetic_order": "none"}, "notes_on_the_results": {"notes": ["The remaining notes are on the crystal's structure and ground state.", "The crystal lies 10 meV per atom above another structure of this formula, a measured one (COD 4511758) in space group Pbcn."]}, "run_times": {"this_property": ["r²SCAN relaxation in a fixed cell for the elastic constants, 4 runs (20 atoms, 60 k-points, 6 steps): 19 to 29 s each on 16 vCPUs (AMD EPYC), summing to 95 s.", "r²SCAN relaxation in a fixed cell for the elastic constants, 3 runs (20 atoms, 60 k-points): from 23 s (2 steps) to 1.8 min (6 steps) on 4 vCPUs, summing to 3.2 min.", "Together these used 38 vCPU-minutes."]}}